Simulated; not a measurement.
{"formula": "Ru2Si3", "space_group": "Pbcn", "property": "relaxed structure and ground state", "method": {"name": "BEEF-vdW", "program": "VASP 6.6.1", "in_general": "The crystal is relaxed with density functional theory in VASP, a plane-wave PAW code, using BEEF-vdW, a nonlocal van der Waals functional that was trained on molecules, solids and surfaces, with spin. DFT starts from a learned potential's guess (PET-MAD or PET-OMat) where that lies near the starting structure, and from the starting structure too where the guess goes far. A few collinear magnetic orders are tried wherever a moment survives, and the relaxation keeps the starting symmetry unless such an order lowers it. All this is at 0 K, for perfectly ordered crystals, without zero-point energy, spin–orbit coupling or a Hubbard U. VASP gives the energies, forces and stresses, and our own optimiser moves the atoms and the cell, with the stress corrected for the finite cutoff."}, "values": {"volume_Å3_per_atom": 13.96, "density_g_per_cm3": 6.81, "formation_energy_eV_per_atom": -0.581, "band_gap_eV": 0.55, "least_direct_gap_eV": 0.55, "magnetic_order": "none"}, "structure": {"cell": {"a": 11.128, "b": 9.011, "c": 5.568}, "sites": [["Ru", "4c", 0, 0.0409, 0.25], ["Ru", "4c", 0, 0.5752, 0.25], ["Ru", "8d", 0.246, 0.1873, 0.2371], ["Si", "8d", 0.0731, 0.2068, 0.9435], ["Si", "8d", 0.1316, 0.3944, 0.3945], ["Si", "8d", 0.1801, 0.0632, 0.5883]], "relaxed_in": "BEEF-vdW", "starting_structure": "a calculated one from the Materials Project", "before_relaxation": {"space_group": "Pbcn", "cell": {"a": 11.091, "b": 8.951, "c": 5.543}, "sites": [["Ru", "4c", 0, 0.0399, 0.25], ["Ru", "4c", 0, 0.5762, 0.25], ["Ru", "8d", 0.2456, 0.1878, 0.2369], ["Si", "8d", 0.0741, 0.2056, 0.9418], ["Si", "8d", 0.1321, 0.3962, 0.3963], ["Si", "8d", 0.1797, 0.0628, 0.5868]]}}, "notes_on_the_results": {"notes": ["Relaxed Ru₂Si₃: space group Pbcn, 40 atoms in the primitive cell, 13.96 Å³ per atom, 6.81 g/cm³", "Neighbours: Ru1 has 8 Si at 2.39 to 2.76 Å and 4 Ru (2 at 2.88 and 2 at 3.04 Å). Ru2 has 6 Si (2 at 2.33, 2 at 2.38 and 2 at 2.48 Å) and 4 Ru (2 at 3.00 and 2 at 3.10 Å). Ru3 has 7 Si at 2.37 to 2.53 Å and 4 Ru (1 at 3.00, 2 at 3.01 and 1 at 3.04 Å). Si1 has 5 Ru at 2.38 to 2.61 Å and 3 Si (1 at 2.65, 1 at 2.70 and 1 at 2.83 Å). Si2 has 4 Ru at 2.33 to 2.48 Å and 2 Si at 2.73 and 2.80 Å. Si3 has 5 Ru at 2.37 to 2.76 Å and 4 Si at 2.65 to 2.83 Å.", "Formation energy: −0.581 eV per atom, from hcp Ru (space group P6_3/mmc) and Si (space group Fd-3m).", "Magnetism: no moments survive from a start with parallel spins.", "Band gap (BEEF-vdW): 0.55 eV, direct, at Γ."]}, "run_times": {"this_calculation": ["The learned potential PET-MAD, first guess at the structure, which DFT may not use (40 atoms): 13 s on 4 vCPUs (AMD EPYC).", "VASP, BEEF-vdW single point, 3 runs (40 atoms): from 4.0 min (54 k-points) to 9.5 min (64 k-points) on 32 vCPUs, summing to 19 min.", "The learned potential PET-OMat, finite-difference Hessian to precondition DFT's relaxation (40 atoms): 16 s on 4 vCPUs (AMD EPYC).", "VASP, BEEF-vdW relaxation (40 atoms, 16 k-points, 4 steps): 16 min on 32 vCPUs (AMD EPYC).", "VASP, BEEF-vdW single point with band energies (40 atoms, 54 k-points, bands at 73 k-points): 13 min on 32 vCPUs (Intel Xeon).", "Together these used 25 vCPU-hours."]}}